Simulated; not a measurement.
{"material": "amorphous Al₈₀Hf₂₀ oxynitride with 50% N", "nominal_atomic_percent": {"Al": 35.09, "Hf": 8.77, "N": 28.07, "O": 28.07}, "how_its_cells_were_made": "The learned potential PET-MAD-S 1.6 cooled 6 melts of about 99 atoms (starting temperature 4000 to 4400 K) at 88 to 280 K/ps, with its pressure corrected to DFT's, to 45% of their starting temperature, and then to 300 K in a few ps. VASP, in r²SCAN+rVV10 without spin, then relaxed each glass's atoms and volume at 0 K. Springs kept the hot anions from pairing. So fast a quench leaves more disorder than a real glass has, and the composition may really crystallise or unmix.", "cell": "Number 3 of 6. One cell's values scatter about the glass's.", "atoms_in_the_cell": {"Al": 34, "Hf": 9, "N": 28, "O": 27}, "structure": {"method": "A learned potential's quench, last relaxed in r²SCAN+rVV10 by our DFT code.", "cubic_cell_side_angstrom": 10.519, "positions_angstrom": {"Al": [[9.39, 7.71, 2.6], [6.63, 4.78, 8.89], [2.62, 5.48, 1.08], [9.41, 6.85, 8.49], [9.76, 9.39, 7.51], [1.99, 3.32, 9.52], [7.35, 9.29, 0.84], [10.01, 5.16, 1.03], [0.72, 5.3, 6.89], [5.04, 7.72, 1.62], [0.32, 9.08, 4.88], [2.02, 8.98, 2.86], [4.79, 6.94, 7.16], [7.58, 3.36, 0.5], [6.1, 1.13, 2.04], [0.12, 2.07, 0.98], [4.21, 6.63, 3.96], [1.18, 1.32, 3.97], [9.1, 4.48, 5.68], [5.59, 10.12, 6.71], [1.1, 6.03, 3.73], [2.87, 8.62, 0.06], [0.52, 1.53, 7.63], [3.95, 3.83, 7.51], [3.17, 2.55, 1.88], [9.5, 4.04, 8.98], [3.66, 6.1, 9.32], [7.4, 6.38, 0.23], [5.8, 8.87, 9.33], [2.18, 0.03, 6.04], [7.86, 9.68, 3.48], [5.47, 4.61, 1.74], [1.68, 8.07, 7.91], [4.11, 1.77, 4.88]], "Hf": [[3.26, 0.88, 9.98], [0.0, 9.56, 0.2], [8.07, 0.96, 5.71], [7.37, 5.68, 3.32], [7.79, 1.2, 8.9], [4.93, 9.76, 3.91], [7.23, 7.73, 5.86], [8.62, 2.61, 3.15], [2.13, 3.66, 5.17]], "N": [[6.18, 9.67, 2.25], [4.02, 0.12, 5.82], [5.53, 6.22, 2.71], [2.69, 2.4, 3.66], [7.83, 3.32, 9.02], [0.96, 9.23, 6.67], [8.68, 6.23, 1.73], [1.87, 9.71, 1.19], [3.74, 8.22, 3.12], [3.61, 6.95, 0.5], [9.41, 3.45, 0.99], [6.6, 9.57, 5.13], [0.36, 4.95, 5.06], [8.7, 2.83, 5.17], [1.32, 1.81, 5.92], [6.64, 1.0, 7.25], [6.35, 7.82, 0.28], [5.87, 8.39, 7.53], [0.52, 7.76, 3.52], [1.69, 10.13, 4.23], [6.39, 4.81, 0.19], [7.68, 0.99, 3.41], [1.88, 2.37, 0.57], [4.18, 9.63, 9.75], [6.94, 3.8, 2.6], [9.03, 9.21, 1.65], [4.97, 5.28, 8.13], [9.36, 0.68, 7.51]], "O": [[2.29, 4.51, 7.11], [9.93, 0.86, 10.39], [3.55, 2.71, 8.82], [8.86, 7.93, 6.9], [0.55, 6.77, 7.71], [0.0, 1.73, 2.76], [3.22, 7.2, 7.92], [9.57, 8.57, 9.14], [5.15, 6.83, 5.45], [7.75, 6.24, 8.93], [5.1, 1.24, 3.58], [7.15, 10.0, 9.74], [2.38, 4.99, 9.88], [8.01, 7.8, 3.81], [7.81, 5.68, 5.32], [1.79, 0.69, 8.57], [3.75, 4.25, 1.71], [2.78, 5.61, 4.17], [1.06, 5.47, 1.94], [1.47, 8.37, 9.58], [9.56, 4.84, 7.36], [10.02, 5.56, 9.81], [4.13, 3.23, 5.87], [4.44, 1.56, 1.14], [9.27, 9.89, 4.83], [7.09, 1.67, 0.63], [0.45, 3.06, 8.65]]}}, "density": {"method": "The volume that VASP's r²SCAN+rVV10 gave after the learned potential's quench.", "known_error": "It was 4% from the measured density (root mean square) in 45 oxide glasses and dense films.", "g_per_cm3": 4.78}, "thermal_conductivity": {"method": "Calculated by the harmonic theory of Allen and Feldman, in r²SCAN+rVV10 without spin, by our plane-wave PAW DFT code. That relaxed the cell's atoms again at its volume, to 0.003 eV/Å, and found its force constants by perturbation theory, at 500 eV and Γ. They were interpolated to 4×4×4 wavevectors, with the long-ranged forces of the Born charges. A mode's diffusivity sums its couplings to the others by the heat flux, and we gave that sum's delta function a Gaussian's standard deviation of 1.5 meV, which is four spacings of the lower half of the modes. The modes have Bose–Einstein statistics, and the structure is frozen at every temperature. Anharmonicity, the long free paths of sound waves, any electrons' heat and a film's interfaces are left out.", "known_error": "It usually reads low, and it failed its check on films. For about 55 bulk oxide glasses at room temperature, it gave a median 0.8 of the measured value, and 0.65 to 1.1 for eight in ten. About a quarter of those were measured as diffusivities, which we multiplied by our own heat capacities. For 19 oxide and nitride films the median was 0.8 too, but that range was 0.5 to 1.6, and it predicted the changes between one laboratory's films no better than assuming none. In–Zn and In–Ga–Zn oxides read 0.45 to 0.75, and no oxide of Hf or Zr could be checked. Other temperatures are nearly unchecked, and the cold values can be much lower still, as Si₃N₄'s was at 100 K.", "at_300_k_w_per_m_k": 0.986, "along_x_y_and_z_at_300_k_w_per_m_k": [0.985, 0.924, 1.05], "by_temperature_w_per_m_k": {"100 K": 0.37, "150 K": 0.588, "200 K": 0.76, "250 K": 0.89, "300 K": 0.986, "400 K": 1.11, "500 K": 1.18, "600 K": 1.23}}, "dielectric_response": {"method": "Perturbation theory in r²SCAN+rVV10 by our DFT code, on a shifted 2×2×2 mesh, with the ions' part from the harmonic modes at Γ. One soft mode can dominate that part in a cell.", "known_error": "These weren't themselves checked against measurements. In 356 oxide cells both constants were a median 2% above those of a method in VASP, whose static constant erred by about 25% against measured oxides. That one was 1.6 to 1.8 times too high for five of nine films with much La or Zr, and only 0.4 to 0.6 of the four highest measured constants, those of Nb₂O₅, SrTa₂O₆, LaLuO₃ and a bismuth borate.", "electronic_dielectric_constant": 4.03, "static_dielectric_constant": 11.7, "mean_born_charges_e": {"Al": 2.71, "Hf": 4.16, "N": -2.54, "O": -2.17}}, "notes_on_the_results": {"remarks": ["1 of the 6 melts showed Bragg peaks at first, and ended amorphous only when cooled again, faster."]}, "run_times": ["r²SCAN+rVV10 relaxation, perturbation theory with a field and Allen–Feldman sums in our DFT code (98 atoms): 568 s on 16 vCPUs (AMD EPYC)."]}